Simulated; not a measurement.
{"formula": "Cs2Cu2US4", "space_group": "C2/m", "property": "effective masses", "method": {"name": "r²SCAN+rVV10 without spin–orbit coupling or phonons, as the bare bands' conductivity masses, averaged over each edge's carriers at 300 K", "program": "The DFT code and BoltzTraP2 26.3.1"}, "notes": ["A carrier's mass is the harmonic mean over directions.", "The distance to the next band is the least at one k-point, among the states within 0.1 eV of the edge.", "The moments are held in their order, which a real crystal may have lost at 300 K. Another order, even of nearly the same energy, can halve or double a heavy mass.", "Values are capped at 50 mₑ. A heavier mass is only rough, and the interpolation's noise can make it far too light.", "In reality an actinide's 5f bands are much changed by spin–orbit coupling and by correlation, which are left out, so the figures for any edge that is made of them are only a rough guide.", "The remaining notes are on the crystal's structure and ground state.", "A partly filled 5f shell has several states in r²SCAN, and a calculation can end in one that is up to 0.1 eV per atom above the lowest, with another gap and another ranking of the magnetic orders.", "The ground state's moments on uranium are the spins alone, without the orbital moments that spin–orbit coupling brings. The real moments on uranium, and their order, may be quite different, or they may vanish.", "r²SCAN puts the filled 5f levels of uranium too high and the empty ones too low, so the real gap may be much wider than r²SCAN's.", "With spin–orbit coupling a gap in r²SCAN+rVV10 is usually too narrow, so it needn't be nearer the real one than the gap without.", "r²SCAN+rVV10 can choose the wrong magnetic order, or give one to a crystal that really has none."], "caution": "Some of these results are doubtful; see the notes after them.", "structure": {"cell": {"a": 14.463, "b": 4.004, "c": 8.055, "beta": 108.22}, "sites": [["Cs", "4i", 0.1404, 0, 0.5599], ["Cu", "4i", 0.3214, 0, 0.0186], ["U", "2a", 0, 0, 0], ["S", "4i", 0.1946, 0, 0.1484], ["S", "4i", 0.4767, 0, 0.2178]], "relaxed_in": "r²SCAN+rVV10", "starting_structure": "a calculated one from the Alexandria database"}, "values": {"electron_mass_mₑ": 9.8, "electron_masses_by_direction_mₑ": {"along b": 4.7, "at 4° from the normal to the bc plane": 16, "at 4° from c": 31}, "electron_density_of_states_mass_mₑ": 5.3, "effective_density_of_conduction_states_at_300_K_per_cm3": 3e+20, "distance_to_the_next_conduction_band_of_its_spin_eV": 0.15, "hole_mass_mₑ": 1.9, "hole_masses_by_direction_mₑ": {"along b": 0.64, "along c": "over 50", "normal to the bc plane": "over 50"}, "hole_density_of_states_mass_mₑ": 4.9, "effective_density_of_valence_states_at_300_K_per_cm3": 2.7e+20, "distance_to_the_next_valence_band_of_its_spin_eV": 0.37}, "ground_state": {"method": "r²SCAN+rVV10", "program": "dft", "energy_above_hull_meV_per_atom": 0, "magnetic_order": "antiferromagnetic", "kind_of_order_is_decided_in_this_method": false}, "notes_on_the_results": {"notes": ["Holes: 0.64 mₑ along b, 460 along c and 30000 normal to the bc plane, with a harmonic mean of 1.93. Their density-of-states mass, with all bands and valleys, is 4.92 mₑ. At the edge's own wavevector, the next band of its spin lies 0.49 eV lower. Among the states within 0.1 eV of the edge, that vertical distance falls to about 0.37 eV.", "HSE06 puts a band edge in another valley, so the masses may differ from these.", "The gap of these bands, 0.54 eV, is well under HSE06's, 1.97, so their edges may be other states than the real ones, or have other shapes.", "The magnetic cell is twice as large as the crystal's primitive cell. That folds the bands, so the next band can be the same one, brought from another wavevector.", "The remaining notes are on the crystal's structure and ground state.", "The magnetic order is undecided, since the lowest states are too close to rank with confidence.", "The gap depends on the order: in r²SCAN+rVV10 and on the same k-points, another state, with a net moment of 2.0 μB per formula unit, has a gap that is 0.08 eV narrower."], "on_the_method": {"known_error": "We have no test on magnets or on bands as narrow as its electrons', whose masses depend strongly on the functional, and whose real carriers often hop as small polarons."}}, "run_times": {"this_property": ["r²SCAN+rVV10 single point with band energies, 6 runs (18 atoms, 100 k-points, spin-polarised): from 19 s (bands at 1 k-point) to 2.0 min (bands at 320 k-points) on 16 vCPUs (Intel Xeon), summing to 7.3 min.", "BoltzTraP2, band interpolation and Boltzmann transport (18 atoms, 12 bands, 401 irreducible k-points): 4 s on 4 vCPUs (AMD EPYC).", "Together these used 1.9 vCPU-hours."]}}